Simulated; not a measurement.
{"formula": "RbK2Hg2Br7", "space_group": "I4/mmm", "property": "Bader charges", "method": {"name": "r²SCAN+rVV10, with Bader's analysis of the density", "program": "our DFT code", "known_error": "In our tests on over 100 crystals, our DFT code's and VASP's mean charges of an element differed by 0.01 e in the median, and by about 0.3 e at most, in perchlorates, where our DFT code's match a calculation with all the electrons."}, "notes": ["Sites are numbered by element in the order of the structure's list, and are given only where an element's atoms differ by 0.05 e or more.", "A Bader charge is not an oxidation state: in a salt it's usually smaller, and in an alloy it also counts how the atoms share the space.", "Our own script averages the atoms' charges, and gives any maximum of the density on a bond between two like atoms of a non-metal or metalloid to those atoms.", "The values leave out spin–orbit coupling."], "caution": "The crystal's structure or ground state is in some doubt; see the notes after the results.", "structure": {"cell": {"a": 5.546, "c": 26.767}, "sites": [["Rb", "2a", 0, 0, 0], ["K", "4e", 0, 0, 0.1747], ["Hg", "4e", 0, 0, 0.3949], ["Br", "2b", 0, 0, 0.5], ["Br", "4e", 0, 0, 0.2948], ["Br", "8g", 0, 0.5, 0.0974]], "relaxed_in": "r²SCAN+rVV10", "starting_structure": "a calculated one from the Alexandria database"}, "values": {"mean_charges_e": {"Rb": 0.88, "K": 0.88, "Hg": 0.75, "Br": -0.59}, "charges_of_unlike_sites_e": {"Br1": -0.56, "Br2": -0.63, "Br3": -0.58}, "mean_basin_volumes_Å3": {"Rb": 31.1, "K": 24.2, "Hg": 20.2, "Br": 40.0}}, "ground_state": {"method": "r²SCAN+rVV10", "program": "our DFT code", "energy_above_hull_meV_per_atom": 58, "magnetic_order": "none"}, "notes_on_the_results": {"notes": ["The basins leave out 3% of the cell, where the density is under 0.001 electrons per bohr³.", "The remaining notes are on the crystal's structure and ground state.", "The crystal's relaxation began in space group C2/m with 12 atoms in the primitive cell, and ended within 0.03 Å of the higher symmetry of space group I4/mmm.", "In r²SCAN+rVV10, a gap as narrow as this crystal's is often half the real one, or less."]}, "run_times": {"this_property": ["Our DFT code, r²SCAN+rVV10 single point with Bader charges (12 atoms, 120 k-points): 15 s on 16 vCPUs (Intel Xeon)."]}}